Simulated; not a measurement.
{"formula": "PaTcO5", "space_group": "C2/c", "property": "magnetic ordering temperature, exchange couplings and magnons", "method": {"name": "r²SCAN linear response, with a classical Monte Carlo", "program": "The DFT code and UppASD 6.0.2"}, "notes": ["These values belong to the calculated collinear order, which may well not be the real one, and another order would have others.", "The spins are turned slightly, with all the electrons free to relax, and the energy is mapped on E = −Σ J e·e over pairs of unit vectors, so a positive J favours parallel spins.", "The Curie–Weiss temperature is much rougher than an ordering temperature, and can have the wrong sign where couplings compete.", "A coupling's neighbours are the number of such pairs that an atom of its first site has, on average.", "The values leave out spin–orbit coupling.", "The remaining notes are on the crystal's structure and ground state.", "Few compounds of Pa have been made, so a missing competing phase is likelier than usual.", "Without a U, r²SCAN can turn an insulating oxide or halide with moments into a metal.", "r²SCAN can give a metal moments that are too large, or that the real one lacks, and can choose the wrong order."], "caution": "Some of these results are doubtful; see the notes after them.", "structure": {"cell": {"a": 8.758, "b": 6.445, "c": 7.49, "beta": 115.13}, "sites": [["Pa", "4e", 0, 0.4561, 0.25], ["Tc", "4a", 0, 0, 0], ["O", "4e", 0, 0.0831, 0.25], ["O", "8f", 0.0123, 0.2995, 0.9676], ["O", "8f", 0.2407, 0.023, 0.6239]], "relaxed_in": "r²SCAN", "starting_structure": "a calculated one from the Alexandria database"}, "values": {"curie_temperature_K": 175, "mean_field_temperature_K": 254, "curie_weiss_temperature_K": 254, "model_keeps_the_order": true, "magnon_bandwidth_meV": 109, "spin_wave_stiffness_meV_Å2": 173, "exchange_stiffness_pJ_per_m": 1.4, "mean_spins_with_what_they_induce_μB": {"Tc": 2.0}, "chief_couplings": [{"pair": "Tc–Tc", "distance_Å": 3.74, "neighbours": 2, "J_meV": 12.1}, {"pair": "Tc–Tc", "distance_Å": 5.44, "neighbours": 2, "J_meV": 10.8}, {"pair": "Tc–Tc", "distance_Å": 5.44, "neighbours": 6, "J_meV": 4.8}, {"pair": "Tc–Tc", "distance_Å": 7.49, "neighbours": 2, "J_meV": -2.9}, {"pair": "Tc–Tc", "distance_Å": 7.58, "neighbours": 4, "J_meV": -0.47}]}, "ground_state": {"method": "r²SCAN", "program": "dft", "energy_above_hull_meV_per_atom": 46, "magnetic_order": "ferromagnetic"}, "notes_on_the_results": {"notes": ["An oxide or a halide without a gap is often a false metal, whose couplings can be far from the real crystal's.", "In this calculation it is a metal. The moment on Pa (0.15 μB) counts as induced, and not as a spin. Induced moments are by Hirshfeld's partitioning.", "All of one atom's couplings add up to: Tc +65.6 meV. The model fades them out between 12 and 24 Å, and each sum is of the faded ones, though the chief couplings are given whole.", "In the model this order is stable against every small turn, so no spiral, canting or other order lies lower.", "The magnons are from linear spin-wave theory without anisotropy. Their stiffness is the geometric mean of three principal values that run from 78 to 340 meV Å². The higher magnons would be broadened by the electrons' spin flips.", "The response is on a k-mesh of 486 points, with a smearing of 0.1 eV.", "A metal's distant couplings converge slowly. In our test on 142 metals of up to 16 atoms, by the force theorem, a k-mesh 1.5 times as fine, with the couplings faded out by 36 Å, changed the mean-field temperature by a median 1%. It changed those stiffnesses and magnon speeds that we would give as values by a median 3%, and one in ten by over 14%, and it reversed the order's stability against small turns in 9 of the metals."]}, "run_times": {"this_property": ["r²SCAN single point (14 atoms, 75 k-points, spin-polarised, light settings): 21 s on 4 vCPUs (Intel Xeon).", "r²SCAN single point with exchange couplings (14 atoms, 486 k-points, spin-polarised): 10 min on 8 vCPUs (Intel Xeon).", "UppASD, classical Heisenberg Monte Carlo temperature scan with the model's ground state and spin waves (2 spins and 612 couplings per cell, supercells of some thousands of spins): 2.8 min on 2 vCPUs (Intel Xeon).", "Together these used 89 vCPU-minutes."]}}